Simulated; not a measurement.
{"formula": "K2Y2PuS6", "space_group": "C2/m", "property": "magnetic ground state among collinear orders", "method": {"name": "r²SCAN+rVV10", "program": "dft", "known_error": "On compounds of Ce, Yb and the actinides in our tests, it told rightly whether a magnet has a net moment or is an antiferromagnet in 29 of 41, and gave moments to 30 of 43 that have no magnetic order."}, "notes": ["The moments are spins alone, and a site's is that within a sphere whose radius is about 0.4 of its atom's shortest bond.", "A label such as S1 counts that element's sites, in the structure's order.", "The values with spin–orbit coupling rest on a further run, with no atom moved and the spins started along c. All the others leave it out. A small change in an actinide's spin doesn't show that the coupling matters little.", "A partly filled 5f shell has several states in r²SCAN, and a calculation can end in one that is up to 0.1 eV per atom above the lowest, with another gap and another ranking of the magnetic orders.", "The moments on plutonium are the spins alone, without the orbital moment, which opposes the spin and is usually as large or larger. The real moments on plutonium, and their order, may be quite different, or they may vanish.", "r²SCAN puts the filled 5f levels of plutonium too high and the empty ones too low, so the real gap may be much wider than r²SCAN's."], "caution": "Some of these results are doubtful; see the notes after them.", "structure": {"cell": {"a": 6.909, "b": 11.994, "c": 7.731, "beta": 107.62}, "sites": [["K", "4g", 0, 0.1686, 0], ["Y", "4h", 0, 0.3338, 0.5], ["Pu", "2c", 0, 0, 0.5], ["S", "4i", 0.259, 0, 0.3014], ["S", "8j", 0.2295, 0.1653, 0.6985]], "relaxed_in": "r²SCAN+rVV10", "starting_structure": "a calculated one from the Alexandria database"}, "values": {"magnetic_order": "ferromagnetic", "kind_of_order_is_decided_in_this_method": false, "net_moment_μB_per_formula_unit": 4.0, "magnetisation_T": 0.15, "site_moments_μB": {"Pu": 3.98, "S1": -0.04, "S2": -0.04}, "with_spin_orbit": {"sizes_of_spin_moments_μB": {"Pu": 3.77}, "net_spin_moment_μB_per_formula_unit": 3.86}, "without_it_on_the_same_k_points": {"sizes_of_spin_moments_μB": {"Pu": 3.98}, "net_spin_moment_μB_per_formula_unit": 4.0}, "list_of_orders": [{"order": "spins opposed in all of the Pu–Pu pairs at 6.91 Å, half at 6.92 Å and all at 7.73 Å", "energy_meV_per_magnetic_atom": -5.0}, {"order": "spins opposed in all of the Pu–Pu pairs at 6.91 Å, half at 6.92 Å and none at 7.73 Å", "energy_meV_per_magnetic_atom": -4.6}, {"order": "spins opposed in none of the Pu–Pu pairs at 6.91 Å, none at 6.92 Å and all at 7.73 Å", "energy_meV_per_magnetic_atom": -0.1}, {"order": "parallel spins", "energy_meV_per_magnetic_atom": 0}]}, "ground_state": {"method": "r²SCAN+rVV10", "program": "dft", "energy_above_hull_meV_per_atom": 33}, "notes_on_the_results": {"notes": ["By their coarse meshes of k-points, the list's energies can be several meV off.", "The magnetic order is undecided, since the lowest states are too close to rank with confidence. One of them has opposed spins and no net moment, and the values are for another.", "This is the lowest state found from six collinear starts. The list's distances and energies, per Pu, are from rougher runs with fewer k-points, on the structure to which parallel spins first relaxed. With the two compared states relaxed and with the full k-points, the best other state lies 0.5 meV per Pu higher. The gap depends on the order: in r²SCAN+rVV10 and on the same k-points, another state, with opposed spins and no net moment, has a gap that is 0.17 eV wider. The list leaves out further states, from +0.4 up.", "Parallel spins gain 11.1 meV per Pu by a distortion that changes the crystal's symmetry, to which an opposed order led, and the comparison allows for that. Much of that gain may come from another filling of the f orbitals, and not from the atoms' moves.", "A distortion to a lower symmetry strains the crystal by up to 0.4% and shifts atoms by up to 0.01 Å, which is averaged out in the structure that is given."]}}